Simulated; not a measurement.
{"formula": "Ni3Al2", "space_group": "P4/mmm", "property": "magnetic ground state among collinear orders", "method": {"name": "r²SCAN", "program": "dft", "known_error": "On metals of V to Ni other than oxides and halides in our tests, it told rightly whether a magnet has a net moment or is an antiferromagnet in 82 of 96, made strong magnets' net moments 14% too large on average, and gave moments to 13 of 22 that have no magnetic order. Its competing phases and elements may have used any of our builds. Put on one zero, their energies agreed within 0.13 meV per atom in nine of ten, but about one magnetic run in fifty ended in another state."}, "notes": ["The moments are spins alone, and a site's is that within a sphere whose radius is about 0.4 of its atom's shortest bond.", "A label such as Ni2 counts that element's sites, in the structure's order.", "Moments that are too large can reverse the polarisation's sign, as they do in iron.", "In our tests r²SCAN made most magnetic metals' net moments too large, a few by over half. A weak moment can be several times too large, and even a large one may not be real."], "caution": "Some of these results are doubtful; see the notes after them.", "structure": {"cell": {"a": 2.866, "c": 13.96}, "sites": [["Ni", "1a", 0, 0, 0], ["Ni", "1d", 0.5, 0.5, 0.5], ["Ni", "2g", 0, 0, 0.2048], ["Ni", "2g", 0, 0, 0.4042], ["Al", "2h", 0.5, 0.5, 0.1025], ["Al", "2h", 0.5, 0.5, 0.3089]], "relaxed_in": "r²SCAN", "starting_structure": "a calculated one from the Materials Project"}, "values": {"magnetic_order": "ferromagnetic", "kind_of_order_is_decided_in_this_method": false, "net_moment_μB_per_formula_unit": 0.23, "magnetisation_T": 0.047, "site_moments_μB": {"Ni2": 0.52}, "spin_polarisation_at_fermi_level_percent": -23, "list_of_orders": [{"order": "parallel spins", "energy_meV_per_magnetic_atom": 0}, {"order": "spins opposed in none of the Ni2–Ni2 pairs at 2.87 Å and all at 13.96 Å", "energy_meV_per_magnetic_atom": 2.6}, {"order": "spins opposed in 1/4 of the Ni2–Ni2 pairs at 2.87 Å and all at 13.96 Å (0.4 μB on Ni)", "energy_meV_per_magnetic_atom": 13.0}, {"order": "spins opposed in 1/4 of the Ni2–Ni2 pairs at 2.87 Å and none at 13.96 Å (0.4 μB on Ni)", "energy_meV_per_magnetic_atom": 14.2}, {"order": "spins opposed in all of the Ni2–Ni2 pairs at 2.87 Å and none at 13.96 Å", "energy_meV_per_magnetic_atom": 17.4}]}, "ground_state": {"method": "r²SCAN", "program": "dft", "energy_above_hull_meV_per_atom": 59}, "notes_on_the_results": {"notes": ["By their coarse meshes of k-points, the list's energies can be several meV off.", "The polarisation is averaged over about 0.1 eV, and is negative since it favours the minority spin.", "The magnetic order is undecided, since the lowest states are too close to rank with confidence. The values are for one of them.", "This is the lowest state found from ten collinear starts. The list's distances and energies, per magnetic atom, are from rougher runs with fewer k-points, on the structure relaxed from parallel spins. With the full k-points, and relaxed only where that promised a gain, the best other state lies 0.8 meV per magnetic atom higher. The list leaves out further states, from +21 up. The atoms that count as magnetic here are 1/6 of the Ni."]}}